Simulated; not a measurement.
{"formula": "AuSbTe", "space_group": "C2/c", "property": "Seebeck coefficient against doping and temperature", "of": {"carriers": "holes"}, "method": {"name": "Boltzmann equation at a constant relaxation time, on HSE06's bands with spin–orbit coupling, as our own script fitted them to its levels and r²SCAN's", "program": "The DFT code and BoltzTraP2 26.3.1", "known_error": "In our tests on 16 doped crystals with gaps under 1 eV in r²SCAN, it missed 66 measured coefficients by 20 μV/K in the median, and nine in ten by under 70."}, "notes": ["BoltzTraP2 interpolated the bands from 779 k-points that symmetry leaves distinct, and misses further points near the edges by about 9 meV.", "Each mass is that of one parabolic band with as many holes and the same conductivity or Seebeck coefficient. Those are of the holes alone, and count the undoped crystal's own among them.", "The values without an axis are for grains of all orientations side by side. In so low a symmetry the axes are the conductivity's principal ones, which are found anew at each doping and temperature.", "While one sign of carrier conducts, the coefficient depends on how the relaxation time changes with energy, and not on its length. The second set of values has scattering in proportion to the density of states, which in doped crystals missed measurements by more, nearly always falling short, and sometimes had the wrong sign.", "The highest power factor is sought among the dopings of 10¹⁷ to 10²¹ per cm³ that give the coefficient the carriers' own sign, and leave the Fermi level within 0.5 eV of the gap.", "Doping only moves the Fermi level in the static crystal's bands, which is crude at 10²¹ per cm³. Phonon drag and polarons are left out, and whether the crystal can be so doped or so heated isn't calculated.", "The remaining notes are on the crystal's structure and ground state.", "Without spin–orbit coupling, a narrow gap in r²SCAN+rVV10 of a compound of Sb, Te, Hg or Tl can be too wide as well as too narrow."], "caution": "Some of these results are doubtful; see the notes after them.", "structure": {"cell": {"a": 12.053, "b": 4.527, "c": 12.442, "beta": 106}, "sites": [["Au", "8f", 0.1282, 0.2249, 0.1273], ["Sb", "8f", 0.0296, 0.2185, 0.9045], ["Te", "8f", 0.1995, 0.1507, 0.3544]], "relaxed_in": "r²SCAN+rVV10", "starting_structure": "a calculated one from the Open Quantum Materials Database"}, "values": {"net_doping_per_cm3": [1e+18, 1e+19, 1e+20, 1e+21], "seebeck_coefficient_microvolt_per_K": {"300 K": [576, 380, 190, 43], "600 K": [22, 365, 265, 93], "900 K": [-71, 5, 264, 132]}, "seebeck_coefficient_with_scattering_by_density_of_states_microvolt_per_K": {"300 K": [507, 314, 135, 21], "600 K": [-238, 170, 211, 60], "900 K": [-208, -176, 142, 94]}, "seebeck_coefficient_by_axis_microvolt_per_K": {"best conducting": {"300 K": [582, 385, 194, 50], "600 K": [-31, 395, 272, 98], "900 K": [-115, -19, 284, 133]}, "second": {"300 K": [570, 374, 185, 37], "600 K": [112, 305, 259, 90], "900 K": [31, 60, 260, 133]}, "third": {"300 K": [572, 375, 185, 33], "600 K": [34, 365, 254, 82], "900 K": [-83, -6, 223, 127]}}, "conductivity_over_relaxation_time_1e18_per_ohm_m_s": {"300 K": [0.095, 0.94, 8.8, 51], "600 K": [0.43, 0.78, 6.4, 45], "900 K": [2.7, 2.6, 5.5, 40]}, "conductivity_over_relaxation_time_by_axis_1e18_per_ohm_m_s": {"best conducting": {"300 K": [0.14, 1.4, 13, 85], "600 K": [0.65, 1.2, 10, 75], "900 K": [4.1, 3.9, 8.8, 67]}, "second": {"300 K": [0.072, 0.72, 6.6, 35], "600 K": [0.34, 0.58, 4.6, 31], "900 K": [2.0, 2.0, 3.9, 28]}, "third": {"300 K": [0.07, 0.7, 6.5, 33], "600 K": [0.3, 0.56, 4.4, 28], "900 K": [1.9, 1.9, 3.8, 25]}}, "undoped_seebeck_coefficient_microvolt_per_K": {"300 K": 19, "600 K": -60, "900 K": -79}, "undoped_seebeck_coefficient_with_scattering_by_density_of_states_microvolt_per_K": {"300 K": -395, "600 K": -278, "900 K": -211}, "undoped_seebeck_coefficient_by_axis_microvolt_per_K": {"best conducting": {"300 K": -116, "600 K": -131, "900 K": -124}, "second": {"300 K": 208, "600 K": 76, "900 K": 26}, "third": {"300 K": 106, "600 K": -50, "900 K": -92}}, "undoped_conductivity_over_relaxation_time_1e18_per_ohm_m_s": {"300 K": 0.0035, "600 K": 0.44, "900 K": 2.7}, "undoped_conductivity_over_relaxation_time_by_axis_1e18_per_ohm_m_s": {"best conducting": {"300 K": 0.0054, "600 K": 0.68, "900 K": 4.1}, "second": {"300 K": 0.0028, "600 K": 0.34, "900 K": 2.0}, "third": {"300 K": 0.0024, "600 K": 0.31, "900 K": 1.9}}, "undoped_carriers_of_each_sign_per_cm3": {"300 K": 1.8e+16, "600 K": 2.7e+18, "900 K": 1.9e+19}, "fermi_level_below_the_valence_band_top_eV": {"300 K": [-0.11, -0.05, 0.02, 0.14], "600 K": [-0.22, -0.16, -0.04, 0.13], "900 K": [-0.25, -0.23, -0.11, 0.1]}, "conductivity_mass_in_electron_masses": {"300 K": [0.3, 0.3, 0.32, 0.55], "600 K": [0.42, 0.42, 0.44, 0.63], "900 K": [0.54, 0.54, 0.56, 0.7]}, "seebeck_mass_in_electron_masses": {"300 K": [1.9, 1.9, 1.9, 1.5], "600 K": [1.8, 1.8, 1.8, 1.6], "900 K": [1.8, 1.8, 1.8, 1.7]}, "highest_power_factor_over_relaxation_time_1e10_W_per_m_K2_s": {"300 K": 32, "600 K": 55, "900 K": 74}, "doping_at_that_power_factor_per_cm3": {"300 K": 1e+20, "600 K": 3e+20, "900 K": 6e+20}, "seebeck_coefficient_at_that_power_factor_microvolt_per_K": {"300 K": 166, "600 K": 176, "900 K": 170}, "gap_of_these_bands_eV": 0.4}, "ground_state": {"method": "r²SCAN+rVV10", "program": "dft", "energy_above_hull_meV_per_atom": 0, "magnetic_order": "none"}, "notes_on_the_results": {"notes": ["The bands are r²SCAN's, corrected by a fit to HSE06's own levels at 36 k-points. Near the edges the fit misses a point that is left out of it by about 8 meV, on average.", "The bands have a gap of 0.40 eV, against a gap of 0.23 eV in r²SCAN with spin–orbit coupling. HSE06 was made self-consistent on a thin k-mesh, which can widen a narrow gap by about 0.05 eV.", "Within 0.3 eV of their top, the valence bands have maxima at a point near k = (0.89, 0.25, −0.14) (2 valleys), at a point near k = (0.96, 0.06, −0.28) (2 valleys, 0.01 eV lower), at a point near k = (0.69, 0.24, −0.39) (4 valleys, 0.02 eV lower), at a point near k = (0.07, 0.05, −0.03) (2 valleys, 0.10 eV lower) and further off at other points. Here k is in the reciprocal axes of the conventional cell. Valleys with a barrier of under 15 meV between them count as one.", "The undoped crystal's own electrons and holes change the coefficient by 10 μV/K or more up to 10¹⁹ per cm³ at 600 K and up to 10²⁰ at 900 K, and the second set's often at heavier doping and lower temperature too. Those values, of which some even have their sign reversed, hang on the gap, and on giving electrons and holes the same relaxation time.", "The undoped values hang on the gap, and the coefficient above all on the assumption that electrons and holes have the same relaxation time. At 300 K the two sets disagree even in its sign, so the bands alone don't settle it. At 300 K they hold only for a perfect crystal, since a real one's defects can outnumber so few carriers."]}, "run_times": {"this_property": ["r²SCAN single point, 2 runs (12 atoms): 7 s (30 k-points) and 19 s (120 k-points) on 4 vCPUs (AMD EPYC).", "r²SCAN single point with band energies, 4 runs (12 atoms, 96 k-points): from 9 s (bands at 26 k-points) to 20 s (bands at 86 k-points) on 16 vCPUs, summing to 60 s.", "r²SCAN single point with band energies, 2 runs (12 atoms, 96 k-points, bands at 15 k-points): 17 to 22 s each on 4 vCPUs (AMD EPYC).", "r²SCAN+SOC single point with band energies, 17 runs (12 atoms, 80 k-points): from 22 s (bands at 4 k-points) to 71 s (bands at 66 k-points) on 16 vCPUs (AMD EPYC), summing to 14 min.", "Gaussian-process model of a hybrid's correction to the bands, 3 runs: 2 to 3 s each on 4 vCPUs (AMD EPYC), summing to 8 s.", "HSE06+SOC single point with band energies, 4 runs (12 atoms, 15 k-points, light settings): from 96 s (bands at 6 k-points) to 2.3 min (bands at 9 k-points) on 32 vCPUs (AMD EPYC), summing to 7.3 min.", "BoltzTraP2, band interpolation and Boltzmann transport (12 atoms, 10 bands, 779 irreducible k-points): 30 s on 4 vCPUs (AMD EPYC).", "BoltzTraP2, band interpolation and search for valleys (12 atoms, 10 bands, 779 irreducible k-points): 24 s on 4 vCPUs (AMD EPYC).", "Together these used 8.0 vCPU-hours."]}}